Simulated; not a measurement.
{"formula": "MgRhZn6", "space_group": "P6/mmm", "property": "orbital make-up of the electronic states", "method": {"name": "r²SCAN, with Löwdin's projections of the states", "program": "our DFT code", "known_error": "In our tests on 61 crystals, our DFT code and VASP agreed within 0.05 eV on a centre and 1 point on a share nine times in ten, but another choice of orbitals often changes a share by 10 to 60% of itself, and typically moves a centre by 0.1 eV, or by 0.3 for an early metal's d and 0.7 for a metal's p."}, "notes": ["Our DFT code projects the states on free atoms' orbitals, made orthogonal by Löwdin's method, and our own script averages over energy, so counts and shares are approximate.", "A shell's centre is the mean energy of the middle 80% of its filled states, over all its element's atoms, and its marks are the means around their 10% and 90% points. Its count includes its share of the bonds, so a formally empty shell has one too.", "In our tests against measurement (in arXiv:1505.05245 and arXiv:2007.11150), r²SCAN put the d states of Zn and Cd 1.6 to 3.2 eV too high.", "Energies are from the Fermi level, and states are counted down to −12 eV, or −17 for Zn 3d. A shell may have gaps between its marks, so its centre is a mean and needn't be a level. Weight in a distant band can pull a mark far out, and the centre too.", "Densities of states are of both spins, and are converged to about 5%, except beside narrow peaks and in dips. Those at the Fermi level are averaged over about 0.1 eV, so beside a steep edge they take in its tail."], "caution": "Some of these results are doubtful; see the notes after them.", "values": {"filled_shells": {"Rh 4d": {"electrons_per_atom": 8.8, "centre_eV": -2.58, "lower_mark_eV": -4.5, "upper_mark_eV": -1.4}, "Zn 3d": {"electrons_per_atom": 10.0, "centre_eV": -7.88, "lower_mark_eV": -8.5, "upper_mark_eV": -7.3}}, "states_at_the_fermi_level_per_eV_per_atom": 0.36, "mean_states_per_eV_per_atom_in_ranges_from_the_fermi_level": {"−1.5 to 0 eV": 0.27, "−0.3 to 0 eV": 0.3, "0 to 0.3 eV": 0.29, "0 to 1.5 eV": 0.31}, "shares_at_the_fermi_level_percent": {"Rh 4d": 24, "Zn 3d": 1, "the rest": 74}, "states_at_the_fermi_level_per_eV_per_atom_of_its_element": {"Rh 4d": 0.7, "Zn 3d": 0.007}}, "structure": {"cell": {"a": 4.993, "c": 5.485}, "sites": [["Mg", "1a", 0, 0, 0], ["Rh", "1b", 0, 0, 0.5], ["Zn", "6i", 0.5, 0, 0.267]], "relaxed_in": "r²SCAN", "starting_structure": "a calculated one from the Alexandria database"}, "ground_state": {"method": "r²SCAN", "program": "our DFT code", "energy_above_hull_meV_per_atom": 99, "magnetic_order": "none"}, "notes_on_the_results": {"notes": ["Within 1.5 eV of the Fermi level the density of states, per eV and atom and averaged over about 0.1 eV, is highest (0.45) at the lower end of that range. Within 1.5 eV of the Fermi level it is lowest (0.12) at −0.50 eV.", "The rest of the states lies in shells that aren't named, such as most elements' outer s, or in no orbital, as between the atoms. At the Fermi level it is so large that the named shells are a poor description. Most metals' empty p shells aren't projected on, so their neighbours' counts and shares take in part of that weight."]}, "run_times": {"this_property": ["Our DFT code, r²SCAN single point with density of states (8 atoms, 448 k-points, 2,700-point k-mesh for the density of states): 38 s on 4 vCPUs (Intel Xeon)."]}}